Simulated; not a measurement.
{"formula": "Gd3Ni2Hg2", "space_group": "Cmmm", "property": "Mössbauer parameters", "of": {"nucleus": "155Gd"}, "method": {"name": "r²SCAN", "program": "dft", "known_error": "In our tests its isomer shifts missed 17 measured ones by 0.02 mm/s on average, of a range of 0.7."}, "notes": ["The parameters are for atoms at rest. Velocities are for the γ ray of 86.5 keV. The coupling is eQVzz, for the ground level's tabulated quadrupole moment Q of +1270 mb (Stone, IAEA, INDC(NDS)-0833, 2021). A site's number counts its element's sites in the structure's order.", "The isomer shift is against a source in SmPd₃, from the density at the nucleus by a straight line that is fitted to the measured shifts of 17 sites. Thirteen of those sites are in closely related silicides, and none is in an oxide. In our tests on three metals, Vzz was 0.4 to 1.6 times the measured one.", "Spin–orbit coupling is left out, which can move the gradients at and beside Gd and Hg. In our tests it moved some heavy elements' by next to nothing, and Bi's in Bi₂Se₃ by over half.", "The gradients are those of the magnetic state, whose order, uneven filling of the orbitals or slight distortion can give a site a gradient or an asymmetry that the structure's symmetry forbids.", "The remaining notes are on the crystal's structure and ground state.", "r²SCAN can choose the wrong magnetic order in a metal."], "caution": "The crystal's structure or ground state is in some doubt; see the notes after the results.", "values": {"sites": {"Gd1": {"isomer_shift_mm_per_s": 0.36, "quadrupole_coupling_mm_per_s": 1.52, "Vzz_1e21_V_per_m2": 3.45, "asymmetry": 0.42, "Vzz_axis": "along b"}, "Gd2": {"isomer_shift_mm_per_s": 0.2, "quadrupole_coupling_mm_per_s": -2.01, "Vzz_1e21_V_per_m2": -4.57, "asymmetry": 0.24, "Vzz_axis": "along c"}}, "mean_isomer_shift_mm_per_s": 0.25}, "structure": {"cell": {"a": 3.801, "b": 21.911, "c": 3.711}, "sites": [["Gd", "2a", 0, 0, 0], ["Gd", "4i", 0, 0.1742, 0], ["Ni", "4j", 0, 0.2816, 0.5], ["Hg", "4j", 0, 0.4123, 0.5]], "relaxed_in": "r²SCAN", "starting_structure": "a guess, made by putting other elements into another crystal's structure, and relaxing or resizing it with learned potentials"}, "ground_state": {"method": "r²SCAN", "program": "dft", "energy_above_hull_meV_per_atom": 12, "magnetic_order": "antiferromagnetic", "kind_of_order_is_decided_in_this_method": false}, "notes_on_the_results": {"notes": ["No hyperfine field is given, since in our tests at Eu and Gd its contact part was 3 to 8 times the whole measured field.", "The remaining notes are on the crystal's structure and ground state.", "The magnetic order is undecided, since the lowest states are too close to rank with confidence."]}, "run_times": {"this_property": ["r²SCAN single point with electric field gradients, 2 runs (14 atoms, spin-polarised): 1.9 min (308 k-points) and 4.0 min (576 k-points) on 16 vCPUs (Intel Xeon)."]}}